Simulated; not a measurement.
{"formula": "Fe2CoAl", "space_group": "F-43m", "property": "orbital make-up of the electronic states", "method": {"name": "r²SCAN, with Löwdin's projections of the states", "program": "our DFT code", "known_error": "In our tests on 61 crystals, our DFT code and VASP agreed within 0.05 eV on a centre and 1 point on a share nine times in ten, but another choice of orbitals often changes a share by 10 to 60% of itself, and typically moves a centre by 0.1 eV, or by 0.3 for an early metal's d and 0.7 for a metal's p."}, "notes": ["Our DFT code projects the states on free atoms' orbitals, made orthogonal by Löwdin's method, and our own script averages over energy, so counts and shares are approximate.", "A shell's centre is the mean energy of the middle 80% of its filled states, over all its element's atoms, and its marks are the means around their 10% and 90% points. Its count includes its share of the bonds, so a formally empty shell has one too.", "Energies are from the Fermi level, and states are counted down to −12 eV, or −17 for Al 3p. A shell may have gaps between its marks, so its centre is a mean and needn't be a level. Weight in a distant band can pull a mark far out, and the centre too.", "Densities of states are of both spins, and are converged to about 5%, except beside narrow peaks and in dips. Those at the Fermi level are averaged over about 0.1 eV, so beside a steep edge they take in its tail.", "The rest of the states lies in shells that aren't named, such as most elements' outer s, or in no orbital, as between the atoms. Most metals' empty p shells aren't projected on, so their neighbours' counts and shares take in part of that weight.", "The remaining notes are on the crystal's structure and ground state.", "r²SCAN puts the magnetic metals Cr, Fe and Co too low in energy beside many of their compounds, so one that has been made can seem unstable, most of all where that element is among its competing phases.", "r²SCAN can give a metal moments that are too large, or that the real one lacks, and can choose the wrong order."], "structure": {"cell": {"a": 5.714}, "sites": [["Fe", "4a", 0, 0, 0], ["Fe", "4c", 0.25, 0.25, 0.25], ["Co", "4b", 0.5, 0.5, 0.5], ["Al", "4d", 0.75, 0.75, 0.75]], "relaxed_in": "r²SCAN", "starting_structure": "a calculated one from the Open Quantum Materials Database"}, "values": {"filled_shells": {"Fe 3d": {"electrons_per_atom": 6.8, "centre_eV": -2.56, "lower_mark_eV": -4.6, "upper_mark_eV": -0.8}, "Co 3d": {"electrons_per_atom": 7.9, "centre_eV": -2.33, "lower_mark_eV": -4.3, "upper_mark_eV": -0.8}, "Al 3p": {"electrons_per_atom": 2.7, "centre_eV": -3.76, "lower_mark_eV": -6.6, "upper_mark_eV": -1.1}}, "states_at_the_fermi_level_per_eV_per_atom": 0.8, "mean_states_per_eV_per_atom_in_ranges_from_the_fermi_level": {"−1.5 to 0 eV": 0.98, "−0.3 to 0 eV": 0.75, "0 to 0.3 eV": 0.8, "0 to 1.5 eV": 0.49}, "shares_at_the_fermi_level_percent": {"Fe 3d": 54, "Co 3d": 30, "Al 3p": 8, "the rest": 8}, "states_at_the_fermi_level_per_eV_per_atom_of_its_element": {"Fe 3d": 0.86, "Co 3d": 0.95, "Al 3p": 0.25}}, "ground_state": {"method": "r²SCAN", "program": "our DFT code", "energy_above_hull_meV_per_atom": 69, "magnetic_order": "ferromagnetic"}, "notes_on_the_results": {"notes": ["Within 1.5 eV of the Fermi level the density of states, per eV and atom and averaged over about 0.1 eV, is highest (2.72) at the lower end of that range. Within 1.5 eV of the Fermi level it is lowest (0.15) at +0.85 eV."]}, "run_times": {"this_property": ["Our DFT code, r²SCAN single point with density of states (4 atoms, 11×11×11 k-mesh, 20×20×20 k-mesh for the density of states, spin-polarised): 43 s on 4 vCPUs (AMD EPYC)."]}}